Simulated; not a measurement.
{"formula": "KAl3(SO4)2(OH)6", "space_group": "R-3m", "property": "sound speeds, the Debye temperature, and rough estimates of the thermal conductivity", "method": {"name": "Christoffel's equation for sound, starting from the crystal as relaxed in rVV10", "program": "VASP 6.6.1", "run_in": "rVV10", "by_quantity": ["Debye temperature, longitudinal speed of sound, transverse speed of sound: rVV10, from the elastic constants"], "in_general": "The elastic constants, from strained cells in the ground state's own method, give the speeds and the Debye temperature. Cahill's model gives the conductivity of a glass, and Slack's formula a rough one for the crystal, with no scattering calculated and the anharmonicity guessed from Poisson's ratio. In our test on 51 measured crystals, with r²SCAN's elastic constants, Slack's was typically off by a factor of 2.6, either way. The ground state's own program gives the stresses. Our own scripts fit the elastic constants to them, and apply the published formulas."}, "structure": {"cell": {"a": 7.048, "c": 17.187}, "sites": [["K", "3a", 0, 0, 0], ["Al", "9d", 0.5, 0, 0.5], ["H", "18h", 0.136, 0.864, 0.5538], ["S", "6c", 0, 0, 0.3061], ["O", "6c", 0, 0, 0.3923], ["O", "18h", 0.1161, 0.8839, 0.7235], ["O", "18h", 0.1263, 0.8737, 0.1397]], "relaxed_in": "rVV10", "starting_structure": "a measured one from the Crystallography Open Database"}, "values": {"longitudinal_sound_speed_of_a_polycrystal_in_km/s": 7.08, "shear_sound_speed_of_a_polycrystal_in_km/s": 4.37, "Debye_mean_of_the_sound_speeds_in_km/s": 4.75, "highest_sound_speed_in_any_direction_in_km/s": 8.17, "lowest_sound_speed_in_any_direction_in_km/s": 3.89, "acoustic_impedance_of_a_polycrystal_in_MRayl": 19.7, "Debye_temperature_from_the_elastic_constants_in_K": 668, "least_lattice_thermal_conductivity_at_300_K_by_Cahill's_model_in_W/(m_K)": 1.51, "lattice_thermal_conductivity_at_300_K_by_Slack's_formula_in_W/(m_K)": 8.0}, "notes_on_the_results": {"notes": ["Sound, from the elastic constants by VASP's rVV10: in a polycrystal 7.08 km/s lengthwise and 4.37 in shear, from a bulk modulus of 68.8 GPa, a shear modulus of 53.2 GPa and a density of 2.79 g/cm³. Its acoustic impedance is 19.7 MRayl.", "The three waves' speeds in km/s are 8.15, 4.97 and 4.10 along a; 5.38, 4.15 and 4.15 along c. Over all directions they range from 3.89 to 8.17.", "Debye temperature: 668 K, from a mean speed of 4.75 km/s, which is over the single crystal's directions and weights the slowest waves most.", "Cahill's model gives 1.51 W/(m K) at 300 K for the conductivity that its lattice would have as a glass, which is roughly the least that it could have.", "Slack's formula gives 8 W/(m K) at 300 K, for 26 atoms in the primitive cell and a Grüneisen parameter of 1.26, which is only guessed from Poisson's ratio, 0.19. No scattering of phonons was calculated."]}, "run_times": {"this_calculation": ["The learned potential PET-OMat, finite-difference Hessian to precondition DFT's relaxation, 5 runs (26 atoms): 12 to 13 s each on 4 vCPUs (AMD EPYC), summing to 63 s.", "VASP, rVV10 relaxation in a fixed cell for the elastic constants, 5 runs (26 atoms, 4×4×4 k-mesh): from 1.7 min (2 steps) to 5.0 min (4 steps) on 32 vCPUs, summing to 18 min.", "Together these used 9.6 vCPU-hours."]}}